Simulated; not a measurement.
{"formula": "Cu2ZnGeTe3S", "space_group": "Cm", "property": "point defect", "of": {"defect": "F on S's site"}, "method": {"name": "HSE06 supercell at one k-point, with the atoms held where r²SCAN+rVV10 left them after a search in PBEsol, and corrected for its size", "program": "VASP 6.6.1, with our DFT code for the band gap and the permittivities, and pydefect 0.10.1 for the correction", "known_error": "Twenty donors' levels were 0.13 eV from measured ones on average, but the eight deeper than 0.1 eV were 0.3 off and the worst 1.2; those tests had no host whose gap r²SCAN closes."}, "notes": ["Charges from +1 to −1 were calculated, in a supercell of 48 atoms whose images lie 10.9 Å apart. There, at one mean-value k-point, away from Γ, VASP relaxed ten defect structures with PBEsol, and then, with r²SCAN+rVV10, the best at each charge that the defect held. A relaxation stops, often at its first step in the second functional, once it is predicted to gain under 4 meV more in the first or 8 meV in the second, and that gain is counted. One that runs out of steps may have up to 50 meV left. The size correction (after Kumagai and Oba) uses a static permittivity of 10.8 to 11.8 by axis, from our DFT code's perturbation theory with r²SCAN. That functional gives this crystal next to no gap, so the permittivity is a rough one, from a coarse k-mesh that avoids the points of high symmetry, and with the response to a field in HSE06.", "The remaining notes are on the crystal's structure and ground state.", "r²SCAN+rVV10 puts Cu's and Ag's filled d levels too high, so such a compound's gap is typically 0.6 to 1.1 eV too narrow, and can close."], "caution": "Some of these results are doubtful; see the notes after them.", "structure": {"cell": {"a": 8.185, "b": 8.263, "c": 7.051, "beta": 124.96}, "sites": [["Cu", "4b", 0, 0.2235, 0], ["Zn", "2a", 0.4655, 0, 0.4591], ["Ge", "2a", 0.0059, 0, 0.4673], ["Te", "2a", 0.613, 0, 0.2034], ["Te", "4b", 0.1221, 0.2503, 0.7407], ["S", "2a", 0.112, 0, 0.2246]], "relaxed_in": "r²SCAN+rVV10", "starting_structure": "a calculated one from the Open Quantum Materials Database"}, "values": {"host_band_gap_eV": 0.49, "stable_charges": null, "transition_levels": [{"charges": "0/-1", "above_valence_band_eV": null, "below_conduction_band_eV": null}]}, "ground_state": {"method": "r²SCAN+rVV10", "program": "our DFT code", "energy_above_hull_meV_per_atom": 61, "magnetic_order": "none"}, "notes_on_the_results": {"notes": ["VASP then ran HSE06 on two of the defect's structures and on the perfect cell, with the atoms held. Those are the states that were stable in r²SCAN or might become so, and the hybrid hasn't tested any other charge. The valence-band top is the perfect cell's highest level, moved by r²SCAN's step from its k-point to the true top, and the gap of 0.5 eV is HSE06's by our DFT code. Spin–orbit coupling is left out, and may narrow that gap by up to a few tenths of an eV.", "As the Fermi level rises through the gap, the defect's charge seems to go from 0 to −1. (0/−1) isn't settled, and came out shallow: no deeper state of its hole was found, and a hydrogen-like model with a calculated band mass of 0.44 free-electron masses binds it by roughly 0.046 eV. No positive state was found to be stable in the gap.", "Counting from the valence-band top, the study from r²SCAN+rVV10's energies, in the same gap, has (0/−1) shallow, about 0.046 eV from the valence-band top by a hydrogen-like model. Not all of that study's levels are settled.", "At a charge of −1, it has 1 Zn at 1.99 Å and 2 Cu at 2.22 Å, where S had 2 Cu at 2.26 Å, 1 Ge at 2.32 Å and 1 Zn at 2.37 Å (of which 1 Ge is now 2.84 Å away), and lies 0.9 Å off the site.", "In HSE06 some of the charge is in a band at a charge of 0, so that state is left out.", "These further numbers aren't settled. A state at a charge of 0 isn't counted, since some of the charge is in a band. If it is counted, then by HSE06's own states, at 0 and −1, (0/−1) lies 0.18 eV above the valence-band top. The energy of so spread a hole depends on the cell. At its one k-point, the perfect crystal's highest filled level lies 0.27 eV below the valence-band top, and the hole gains up to 0.11 eV by exchange with itself.", "With so narrow a gap in r²SCAN the bands are far from parabolic, so the band mass is rough, and so is a shallow level's depth. Only the nearest neighbours are listed, so longer bonds may be left out.", "The study in r²SCAN has this doubt. By a count of its electrons it could be a donor, but no run at a positive charge gave a state that is counted. r²SCAN's valence band lies above HSE06's, and may cover a donor level. So any level near that band may be wrong, and a positive charge may be stable.", "In r²SCAN+rVV10 the crystal's bands meet or nearly do, so its step to the valence-band top is rough."]}, "run_times": {"this_property": ["Our DFT code, r²SCAN single point, 2 runs (8 atoms): 25 s (60 k-points) and 35 s (200 k-points) on 4 vCPUs (Intel Xeon).", "Our DFT code, r²SCAN single point with band energies, 4 runs (8 atoms): from 14 s (100 k-points, bands at 4 k-points) to 1.8 min (128 k-points, bands at 1,053 k-points) on 4 vCPUs (Intel Xeon), summing to 3.5 min.", "Our DFT code, HSE06 single point with band energies, 2 runs (8 atoms, 75 k-points): 76 s (bands at 5 k-points) and 1.9 min (bands at 3 k-points) on 16 vCPUs (AMD EPYC).", "Our DFT code, HSE06 single point (8 atoms, 75 k-points): 72 s on 16 vCPUs (AMD EPYC).", "Our DFT code, r²SCAN DFPT permittivity and Born charges with their ground state, stopped by an error (8 atoms, 45 k-points): 2.5 min on 16 vCPUs (AMD EPYC).", "Our DFT code, HSE06 DFPT permittivity and Born charges with their ground state (8 atoms, 45 k-points): 14 min on 16 vCPUs (AMD EPYC).", "Our DFT code, r²SCAN DFPT Γ-point phonons with their ground state (8 atoms, 45 k-points): 30 min on 4 vCPUs (AMD EPYC 9R45).", "pydefect, finite-size charge corrections, 10 runs: 2 s each on 4 vCPUs, summing to 20 s.", "Its runs, timed or not, include those on the perfect crystal, and the semilocal search for the defect's structures."]}}